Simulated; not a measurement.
{"material": "amorphous SiO₂/largely crystalline HfO₂ with an oxide layer of 50% Ce and 50% Sc", "family": "dipole layers between amorphous silica and largely crystalline hafnia", "design": {"dopant": "Sc", "codopant": "Ce", "share": 50}, "added_cations_1e14_per_cm2": {"Ce": 3.63, "Sc": 3.63}, "method": "Learned potentials made this structure. NEP89 quenched the two films, and PET-MAD relaxed them, and then, with every mass set to 25 u, melted the middle of the stack at 5000 K, held it at 3200 K for 4.5 ps, cooled it to 1400 K in 9 ps and then to 100 K, and relaxed it. r²SCAN at 500 eV (PAW, Γ point, dipole correction) then relaxed it for up to 12 steps, towards 0.12 eV/Å. Atoms tagged 0 stayed where the potentials put them, and those tagged 2 moved as one body. The undoped stacks' and crystalline oxides' values were calculated beforehand in the DFT code, with the same PAW files. A threshold shift is the vacuum step of a blank, which is the same stack with a layer of HfO₂, less this stack's.", "check_against_measurements": "This method missed its check: for six elements, differences between mean shifts were 0.32 V off, where 0.25 was allowed and predicting no change gives 0.44. That supports a large change's direction, and not its size. The other quantities are unchecked. No measured shift was compared for Ce. Measured with Sc alone, in other stacks: −0.05 V for a whole film of its oxide, with fixed charge taken out (Adachi et al., ECS Transactions 11(4), 157, 2007).", "limits": "There is no silicon channel, gate metal or fixed charge, and the layer was put at the interface by hand. The potentials have no explicit long-range electrostatics. PET-MAD's energies favour large dipoles more than r²SCAN's do, so it probably exaggerates differences between layers. The slab's free faces can set its gap. The melt's height is fixed by an assumed volume for each oxide, which the added thickness mostly repeats.", "note": "This is one small glass. Its step scatters from glass to glass by 0.6 to 1.2 V, depending on the layer, so only the mean of many is a prediction. A state's shares are as the DFT code divides it among the atoms, and another division would give other shares.", "zero_of_the_shifts": "The blank only adds HfO₂ to HfO₂, which should shift nothing, yet its vacuum step lies 0.26 ± 0.05 V from that of the stack with no layer, for an unknown cause. So the zero of these shifts is unsure by about that much, and those from the blank were mostly more negative than the measured ones.", "threshold_shift_of_all_cells_V": {"mean": -0.417, "standard_error": 0.062, "cells": 126, "mean_from_the_stack_with_no_layer": -0.152}, "r2SCAN": {"vacuum_step_hafnia_less_silica_eV": -0.581, "slab_gap_eV": 1.414, "highest_filled_state_shares": {"O": 0.73, "Si": 0.0, "Hf": 0.01, "Sc": 0.0, "Ce": 0.25}, "lowest_empty_state_shares": {"O": 0.03, "Si": 0.0, "Hf": 0.0, "Sc": 0.0, "Ce": 0.97}, "threshold_shift_V": -1.249, "largest_force_left_eV_per_angstrom": 0.267, "dopants": {"Ce": {"effective_coordination_number": 3.52, "oxygen_bond_angstrom": 2.088, "share_of_its_oxygens_on_Si": 0.27, "share_of_its_oxygens_on_Hf": 0.6}, "Sc": {"effective_coordination_number": 5.22, "oxygen_bond_angstrom": 2.093, "share_of_its_oxygens_on_Si": 0.25, "share_of_its_oxygens_on_Hf": 0.8}}, "Si_O_Si_bridges": 44, "oxygens_on_one_Si": 8, "O_O_bonds": 0}, "structure_from_the_learned_potentials": {"cell_angstrom": [10.5, 10.5, 29.0], "elements": "O O Si O O Si O O O O Si Si O Si O O Si Si Si O Si O O O Si Si O O O O Si Si O O O O Si O O O O O Si O Si Si O Si O O O O Si O O O O O O O O Si O Si Si Si O O Si O O O O O Hf O O O O O O Hf Hf Hf Hf O Hf Hf O O O O O O O Hf O Hf O O O O O O Hf O Hf Hf O O Hf O Hf O O O O O Hf Hf Hf O O Hf O O O Hf O O O Hf Hf O O Hf O O O O Hf Hf O O O Sc O O O Sc O O O Ce Ce O O O Sc Ce O Sc Ce O O O", "tags": "1001110011011110011100101001010001101000000101000011000101100111111101012112212121111221111122222121122112221122212211111111222211122122121122221111111111111111111111", "positions_angstrom": [[2.551, 5.5, 11.693], [4.109, 6.675, 7.375], [1.584, 4.051, 7.898], [9.722, 6.103, 16.392], [6.807, 4.446, 11.072], [2.686, 4.14, 10.835], [2.352, 7.379, 5.622], [8.678, 5.124, 7.515], [2.85, 1.666, 10.037], [8.835, 3.601, 9.624], [1.629, 8.667, 6.342], [9.5, 6.806, 12.426], [0.609, 6.97, 12.737], [1.467, 8.813, 9.517], [7.66, 1.366, 14.116], [1.655, 8.47, 7.968], [7.398, 9.168, 8.431], [1.916, 6.94, 11.806], [8.146, 1.294, 12.563], [5.07, 6.884, 13.8], [3.836, 0.393, 6.2], [2.869, 3.189, 7.43], [5.468, 9.006, 12.186], [0.127, 3.354, 7.734], [5.588, 5.784, 14.896], [7.943, 5.652, 6.151], [7.91, 9.407, 5.331], [0.188, 9.71, 10.044], [6.96, 10.434, 7.511], [1.487, 7.435, 10.323], [5.672, 6.67, 7.794], [6.789, 10.482, 5.89], [5.194, 10.15, 5.65], [2.775, 9.688, 9.891], [4.393, 0.926, 12.747], [5.534, 3.272, 6.556], [9.244, 9.512, 10.842], [0.074, 8.82, 5.854], [6.182, 8.06, 8.49], [6.534, 6.389, 6.463], [7.602, 4.289, 5.279], [2.514, 9.981, 5.948], [3.943, 3.288, 6.2], [5.057, 0.186, 10.167], [9.007, 8.393, 6.057], [5.397, 0.088, 11.757], [3.984, 0.674, 7.805], [2.973, 6.073, 6.369], [8.116, 2.613, 7.182], [3.692, 1.853, 5.446], [2.142, 3.092, 11.96], [1.779, 4.274, 9.502], [9.042, 3.619, 8.029], [3.614, 4.779, 5.546], [7.008, 1.477, 5.246], [5.837, 4.314, 14.268], [8.846, 6.849, 5.504], [4.286, 4.122, 10.467], [9.196, 5.389, 11.64], [8.65, 8.45, 7.655], [5.913, 5.393, 8.763], [3.682, 0.477, 9.373], [8.614, 2.754, 12.036], [8.392, 4.077, 11.118], [4.746, 7.559, 12.35], [5.538, 5.146, 10.365], [9.152, 8.006, 11.361], [5.195, 6.559, 11.138], [7.038, 2.917, 6.016], [7.98, 9.7, 9.836], [1.665, 5.462, 7.12], [6.802, 0.85, 11.804], [0.438, 5.934, 23.748], [9.468, 4.146, 18.183], [2.62, 4.25, 19.577], [8.078, 7.675, 21.739], [5.358, 0.68, 21.934], [3.928, 2.404, 20.079], [8.123, 2.423, 23.694], [3.938, 9.462, 20.047], [0.433, 2.434, 23.753], [7.795, 0.786, 16.228], [2.546, 7.693, 19.645], [10.423, 6.036, 18.318], [5.312, 5.897, 18.296], [0.431, 9.436, 23.754], [6.83, 4.174, 23.321], [7.724, 7.652, 19.661], [9.13, 7.81, 18.188], [6.708, 2.401, 19.677], [6.628, 4.284, 17.893], [6.339, 7.652, 18.091], [8.078, 4.172, 21.736], [8.122, 9.42, 23.7], [5.357, 4.179, 21.931], [1.58, 7.685, 23.325], [0.108, 0.682, 21.937], [2.655, 0.764, 19.582], [2.828, 7.691, 21.738], [1.148, 0.446, 17.884], [9.357, 4.175, 14.27], [8.078, 0.671, 21.741], [5.357, 7.682, 21.933], [9.237, 2.327, 19.993], [7.758, 0.631, 19.677], [0.106, 7.684, 21.938], [4.242, 2.43, 22.22], [6.829, 7.675, 23.324], [1.164, 7.804, 17.93], [3.881, 0.72, 17.952], [1.578, 0.684, 23.328], [8.127, 5.919, 23.694], [9.493, 2.429, 22.222], [9.199, 9.443, 20.164], [5.681, 2.428, 23.748], [2.874, 9.436, 23.698], [6.553, 0.436, 17.932], [1.432, 9.444, 19.926], [7.88, 4.138, 19.584], [2.744, 4.132, 16.226], [10.368, 2.227, 18.099], [1.369, 2.688, 16.59], [9.119, 0.472, 18.121], [10.438, 9.388, 18.583], [2.829, 4.182, 21.735], [2.879, 5.934, 23.689], [2.876, 2.437, 23.697], [9.495, 5.928, 22.222], [3.809, 7.623, 18.028], [6.13, 2.062, 16.101], [4.016, 5.888, 19.966], [9.491, 9.431, 22.226], [6.827, 0.674, 23.325], [6.684, 5.857, 19.854], [5.685, 5.928, 23.745], [4.246, 5.931, 22.216], [9.19, 5.94, 20.03], [0.107, 4.179, 21.937], [6.933, 6.257, 15.647], [1.415, 6.007, 19.934], [1.583, 4.182, 23.323], [4.241, 9.432, 22.224], [5.68, 9.427, 23.752], [2.828, 0.688, 21.742], [6.66, 9.402, 19.958], [5.239, 9.377, 18.488], [8.716, 7.108, 13.762], [1.526, 0.682, 13.926], [9.265, 0.184, 12.01], [8.481, 7.54, 15.648], [3.635, 2.579, 15.196], [1.458, 2.553, 19.424], [3.97, 3.981, 17.981], [2.571, 7.335, 16.048], [2.055, 1.041, 12.029], [1.7, 5.047, 17.737], [4.493, 5.744, 16.146], [9.176, 2.204, 16.398], [5.446, 2.372, 14.297], [2.418, 0.816, 15.92], [8.305, 9.479, 15.789], [5.369, 2.353, 18.142], [8.406, 4.272, 15.789], [3.128, 7.884, 12.378], [3.034, 9.284, 15.655], [2.12, 5.608, 15.066]]}, "structure_after_r2SCAN": {"cell_angstrom": [10.5, 10.5, 29.0], "elements": "O O Si O O Si O O O O Si Si O Si O O Si Si Si O Si O O O Si Si O O O O Si Si O O O O Si O O O O O Si O Si Si O Si O O O O Si O O O O O O O O Si O Si Si Si O O Si O O O O O Hf O O O O O O Hf Hf Hf Hf O Hf Hf O O O O O O O Hf O Hf O O O O O O Hf O Hf Hf O O Hf O Hf O O O O O Hf Hf Hf O O Hf O O O Hf O O O Hf Hf O O Hf O O O O Hf Hf O O O Sc O O O Sc O O O Ce Ce O O O Sc Ce O Sc Ce O O O", "tags": "1001110011011110011100101001010001101000000101000011000101100111111101012112212121111221111122222121122112221122212211111111222211122122121122221111111111111111111111", "positions_angstrom": [[2.633, 5.511, 11.596], [4.109, 6.675, 7.375], [1.584, 4.051, 7.898], [9.937, 5.834, 16.055], [6.915, 4.561, 11.048], [2.775, 4.115, 10.792], [2.352, 7.379, 5.622], [8.678, 5.124, 7.515], [3.168, 1.848, 10.094], [8.839, 3.5, 9.61], [1.629, 8.667, 6.342], [9.613, 6.688, 12.421], [0.708, 6.985, 12.714], [1.432, 8.861, 9.496], [7.656, 1.234, 13.929], [1.655, 8.47, 7.968], [7.398, 9.168, 8.431], [2.046, 6.946, 11.814], [8.122, 1.27, 12.393], [5.32, 6.726, 13.74], [3.836, 0.393, 6.2], [2.869, 3.189, 7.43], [5.66, 8.924, 12.211], [0.127, 3.354, 7.734], [5.746, 5.436, 14.683], [7.943, 5.652, 6.151], [7.91, 9.407, 5.331], [0.032, 9.553, 9.92], [6.96, 10.434, 7.511], [1.666, 7.557, 10.367], [5.672, 6.67, 7.794], [6.789, 10.482, 5.89], [5.194, 10.15, 5.65], [2.528, 9.983, 9.872], [4.424, 0.729, 12.635], [5.534, 3.272, 6.556], [9.197, 9.42, 10.841], [0.074, 8.82, 5.854], [6.182, 8.06, 8.49], [6.534, 6.389, 6.463], [7.602, 4.289, 5.279], [2.514, 9.981, 5.948], [3.943, 3.288, 6.2], [5.012, -0.107, 10.09], [9.007, 8.393, 6.057], [5.452, -0.058, 11.648], [3.984, 0.674, 7.805], [2.973, 6.073, 6.369], [8.116, 2.613, 7.182], [3.692, 1.853, 5.446], [2.188, 3.145, 11.959], [1.815, 4.26, 9.492], [9.042, 3.619, 8.029], [3.614, 4.779, 5.546], [7.008, 1.477, 5.246], [5.868, 4.049, 13.879], [8.846, 6.849, 5.504], [4.382, 4.118, 10.479], [9.404, 5.332, 11.493], [8.65, 8.45, 7.655], [5.913, 5.393, 8.763], [3.706, 0.539, 9.374], [8.568, 2.801, 12.063], [8.454, 4.088, 11.066], [4.901, 7.49, 12.371], [5.596, 5.166, 10.356], [9.121, 7.992, 11.552], [5.248, 6.59, 11.069], [7.038, 2.917, 6.016], [7.9, 9.593, 9.887], [1.665, 5.462, 7.12], [6.764, 0.884, 11.612], [0.527, 5.574, 23.388], [9.572, 3.846, 17.852], [2.692, 3.901, 19.214], [8.167, 7.315, 21.379], [5.446, 0.32, 21.574], [4.024, 2.048, 19.716], [8.211, 2.063, 23.334], [4.02, 9.093, 19.695], [0.521, 2.074, 23.393], [7.779, 0.506, 15.944], [2.649, 7.36, 19.294], [10.535, 5.689, 18.004], [5.425, 5.527, 17.953], [0.52, 9.076, 23.394], [6.919, 3.814, 22.961], [7.822, 7.309, 19.31], [9.198, 7.496, 17.775], [6.815, 2.031, 19.422], [6.589, 3.844, 17.68], [6.478, 7.302, 17.683], [8.167, 3.812, 21.376], [8.211, 9.06, 23.339], [5.446, 3.819, 21.571], [1.669, 7.325, 22.965], [0.196, 0.322, 21.577], [2.698, 0.429, 19.256], [2.917, 7.331, 21.378], [1.222, 0.118, 17.55], [10.497, 3.705, 13.955], [8.167, 0.311, 21.381], [5.446, 7.322, 21.573], [9.331, 1.962, 19.618], [7.851, 0.275, 19.335], [0.194, 7.324, 21.578], [4.331, 2.07, 21.86], [6.917, 7.315, 22.964], [1.274, 7.487, 17.589], [3.922, 0.361, 17.641], [1.667, 0.324, 22.968], [8.216, 5.559, 23.334], [9.582, 2.069, 21.862], [9.294, 9.075, 19.792], [5.77, 2.068, 23.388], [2.962, 9.076, 23.338], [6.601, 0.119, 17.664], [1.508, 9.108, 19.587], [7.955, 3.775, 19.224], [2.774, 3.821, 15.859], [10.406, 1.907, 17.729], [1.424, 2.361, 16.281], [9.188, 0.123, 17.731], [10.539, 9.06, 18.23], [2.918, 3.822, 21.375], [2.967, 5.574, 23.329], [2.965, 2.077, 23.337], [9.584, 5.568, 21.862], [3.926, 7.286, 17.692], [5.978, 1.598, 15.823], [4.112, 5.516, 19.594], [9.58, 9.071, 21.865], [6.916, 0.314, 22.965], [6.794, 5.534, 19.497], [5.774, 5.568, 23.385], [4.334, 5.571, 21.856], [9.287, 5.644, 19.682], [0.196, 3.819, 21.577], [7.094, 5.706, 15.524], [1.509, 5.67, 19.594], [1.672, 3.822, 22.963], [4.33, 9.072, 21.864], [5.769, 9.067, 23.392], [2.917, 0.328, 21.382], [6.743, 9.029, 19.614], [5.334, 9.019, 18.146], [8.811, 6.563, 13.774], [1.543, 0.303, 13.758], [9.258, 0.196, 11.879], [8.419, 7.232, 15.694], [3.59, 2.311, 14.762], [1.535, 2.211, 19.08], [3.977, 3.581, 17.592], [2.729, 7.071, 15.717], [2.151, 1.123, 12.043], [1.773, 4.721, 17.39], [4.584, 5.385, 15.861], [9.136, 1.982, 16.09], [5.473, 2.116, 14.037], [2.585, 0.518, 15.703], [8.204, 9.176, 15.451], [5.421, 2.026, 17.908], [9.066, 4.063, 15.014], [3.28, 7.804, 12.48], [3.232, 9.014, 15.375], [2.27, 5.387, 14.721]]}, "run_times": ["melt and quench of 2 cells with the learned potential PET-MAD, 64 runs (166 atoms): 2,159 to 4,455 s each on 4 vCPUs (AMD EPYC, Intel Xeon).", "r²SCAN relaxation, 127 runs (166 atoms): 387 to 5,953 s each on 16 vCPUs (AMD EPYC, Intel Xeon).", "HSE06 single point, 4 runs (166 atoms): 468 to 1,099 s each on 16 vCPUs (AMD EPYC, Intel Xeon)."]}